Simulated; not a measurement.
{"formula": "Ag2RuO2F4", "space_group": "C2/m", "property": "infrared spectrum", "method": {"name": "r²SCAN+rVV10, from the harmonic vibrations at Γ and the Born charges, with the response to a field in r²SCAN", "program": "dft", "known_error": "In our tests of r²SCAN on 200 measured infrared and Raman lines of 41 crystals, half of the frequencies were within 1.6% and nine in ten within 7%, soft ones worst, but no intensity was compared with a measurement."}, "notes": ["By symmetry, the optical modes are 7Ag + 5Bg, seen in Raman spectra alone; and 5Au + 7Bu, seen in infrared spectra alone.", "Only a few kinds of bond are examined in naming a mode's motion, so it may also stretch others.", "The lines are at their harmonic, transverse frequencies, and a negative one is imaginary. Stability away from Γ wasn't calculated. Intensities are areas, averaged over directions and for a mole of the formula as it's written. A relative one has the largest as 100, and is null where symmetry forbids the line. Brackets give the direction of the field that is absorbed. Only the main shares of the kinetic energy are given.", "The remaining notes are on the crystal's structure and ground state.", "r²SCAN+rVV10 puts Cu's and Ag's filled d levels too high, so such a compound's gap is typically 1 to 2 eV too narrow, and can close."], "caution": "Some of these results are doubtful; see the notes after them.", "values": {"infrared_active_lines": 12, "strongest_line_cm-1": null, "as_calculated_for_the_unstable_structure": {"strongest_line_cm-1": 825, "its_intensity_km_per_mol": 898, "total_intensity_km_per_mol": 2475, "highest_polar_longitudinal_frequency_cm-1": 854, "lines": [{"frequency_cm-1": -81, "symmetry": "Au (∥ b)", "relative_intensity": 18, "raman_active": false, "kinetic_energy": "O 80%, Ag 15%", "motion": "bends RuO₂ groups"}, {"frequency_cm-1": 55, "symmetry": "Bg", "relative_intensity": null, "raman_active": true, "kinetic_energy": "Ag 53%, F 27%, O 20%"}, {"frequency_cm-1": 70, "symmetry": "Ag", "relative_intensity": null, "raman_active": true, "kinetic_energy": "Ag 99%"}, {"frequency_cm-1": 88, "symmetry": "Bg", "relative_intensity": null, "raman_active": true, "kinetic_energy": "F 89%"}, {"frequency_cm-1": 99, "symmetry": "Bu (⊥ b)", "relative_intensity": 10, "raman_active": false, "kinetic_energy": "Ag 49%, Ru 24%, F 18%"}, {"frequency_cm-1": 104, "symmetry": "Bg", "relative_intensity": null, "raman_active": true, "kinetic_energy": "Ag 46%, F 32%, O 22%"}, {"frequency_cm-1": 120, "symmetry": "Au (∥ b)", "relative_intensity": 0, "raman_active": false, "kinetic_energy": "Ru 38%, Ag 33%, F 22%"}, {"frequency_cm-1": 126, "symmetry": "Ag", "relative_intensity": null, "raman_active": true, "kinetic_energy": "Ag 89%"}, {"frequency_cm-1": 162, "symmetry": "Bu (⊥ b)", "relative_intensity": 0, "raman_active": false, "kinetic_energy": "Ag 40%, Ru 39%"}, {"frequency_cm-1": 192, "symmetry": "Ag", "relative_intensity": null, "raman_active": true, "kinetic_energy": "F 73%, O 22%"}, {"frequency_cm-1": 225, "symmetry": "Au (∥ b)", "relative_intensity": 0, "raman_active": false, "kinetic_energy": "F 90%"}, {"frequency_cm-1": 226, "symmetry": "Ag", "relative_intensity": null, "raman_active": true, "kinetic_energy": "F 97%"}, {"frequency_cm-1": 255, "symmetry": "Bu (⊥ b)", "relative_intensity": 2, "raman_active": false, "kinetic_energy": "F 72%, O 21%"}, {"frequency_cm-1": 265, "symmetry": "Au (∥ b)", "relative_intensity": 10, "raman_active": false, "kinetic_energy": "F 91%"}, {"frequency_cm-1": 295, "symmetry": "Bu (⊥ b)", "relative_intensity": 22, "raman_active": false, "kinetic_energy": "F 71%, Ru 20%"}, {"frequency_cm-1": 325, "symmetry": "Bg", "relative_intensity": null, "raman_active": true, "kinetic_energy": "F 52%, O 48%"}, {"frequency_cm-1": 350, "symmetry": "Bu (⊥ b)", "relative_intensity": 23, "raman_active": false, "kinetic_energy": "O 58%, Ru 17%, F 16%", "motion": "bends RuO₂ groups"}, {"frequency_cm-1": 391, "symmetry": "Ag", "relative_intensity": null, "raman_active": true, "kinetic_energy": "O 67%, F 28%", "motion": "turns RuO₂ groups"}, {"frequency_cm-1": 496, "symmetry": "Bg", "relative_intensity": null, "raman_active": true, "kinetic_energy": "F 100%", "motion": "stretches Ru–F"}, {"frequency_cm-1": 511, "symmetry": "Au (∥ b)", "relative_intensity": 47, "raman_active": false, "kinetic_energy": "F 73%, Ru 25%", "motion": "stretches Ru–F"}, {"frequency_cm-1": 513, "symmetry": "Ag", "relative_intensity": null, "raman_active": true, "kinetic_energy": "F 99%", "motion": "stretches Ru–F"}, {"frequency_cm-1": 522, "symmetry": "Bu (⊥ b)", "relative_intensity": 44, "raman_active": false, "kinetic_energy": "F 72%, Ru 22%", "motion": "stretches Ru–F"}, {"frequency_cm-1": 825, "symmetry": "Bu (⊥ b)", "relative_intensity": 100, "raman_active": false, "kinetic_energy": "O 77%, Ru 23%", "motion": "stretches Ru–O antisymmetrically"}, {"frequency_cm-1": 830, "symmetry": "Ag", "relative_intensity": null, "raman_active": true, "kinetic_energy": "O 100%", "motion": "stretches Ru–O symmetrically"}]}}, "structure": {"cell": {"a": 9.376, "b": 5.679, "c": 5.344, "beta": 120.64}, "sites": [["Ag", "4i", 0.2743, 0, 0.7592], ["Ru", "2a", 0, 0, 0], ["O", "4i", 0.1954, 0, 0.3129], ["F", "8j", 0.0737, 0.2443, 0.8294]], "relaxed_in": "r²SCAN+rVV10", "starting_structure": "a calculated one from the Alexandria database"}, "ground_state": {"method": "r²SCAN+rVV10", "program": "dft", "energy_above_hull_meV_per_atom": 48, "magnetic_order": "none"}, "notes_on_the_results": {"notes": ["No line or strength counts as a value, since the structure is unstable.", "The Born charges, as means over directions and each element's atoms, are 1.25 for Ag, 4.64 for Ru, −1.17 for O and −1.20 for F. A line's dipole needn't follow from the mean Born charges, since their principal values run from 0.79 to 1.49 for Ag, from 3.93 to 5.90 for Ru, from −2.21 to −0.55 for O and from −1.78 to −0.63 for F.", "An imaginary frequency means that in r²SCAN+rVV10 the crystal would distort along that vibration. Moving the atoms along the vibration at 81i cm⁻¹ would lower the space group to C2."]}, "run_times": {"this_property": ["r²SCAN+rVV10 finite-difference Γ-point phonons with their ground state (9 atoms, 180 k-points): 92 s on 16 vCPUs (Intel Xeon).", "r²SCAN DFPT permittivity and Born charges with their ground state (9 atoms, 180 k-points, further k-points of its own for the field's response): 21 s on 16 vCPUs (Intel Xeon).", "Together these used 30 vCPU-minutes."]}}